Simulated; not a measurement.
{"formula": "LaAg3P2S8", "space_group": "C2/c", "property": "refractive index and optical absorption", "method": {"name": "r²SCAN by independent particles, moved to HSE06's gap, without excitons, local fields, phonons or spin–orbit coupling", "program": "dft", "known_error": "In our tests on 54 crystals with direct gaps over 1.2 eV, it missed the refractive index measured below the gap by 3% on average, while Abbe numbers were about a quarter too high, and absorption near the edge was often only half the measured."}, "notes": ["r²SCAN misplaces the f levels of La, so the transitions from or to them are unreliable.", "The onsets share the error of HSE06's gap. In our tests on 80 compounds of Cu or Ag, HSE06 missed the measured gap by 0.35 eV on average, and was usually too narrow.", "Coordinates of k are in the reciprocal axes of the conventional cell.", "The remaining notes are on the crystal's structure and ground state.", "r²SCAN puts Cu's and Ag's filled d levels too high, so such a compound's gap is typically 0.6 to 1.1 eV too narrow, and can close."], "values": {"refractive_index_at_long_wavelengths": 2.37, "electronic_permittivity": 5.59, "refractive_index_at_589_nm": 2.49, "refractive_index_at_589_nm_by_polarisation": {"at 19° from a": 2.44, "at 14° from c": 2.5, "along b": 2.51}, "birefringence_at_long_wavelengths": 0.053, "birefringence_at_589_nm": 0.069, "abbe_number": 15, "onset_of_direct_absorption_at_1_per_μm_eV": 3.23, "onset_above_band_gap_eV": 0.19, "onset_of_direct_absorption_at_10_per_μm_eV": 3.82, "direct_absorption_at_589_nm_per_μm": 0, "efficiency_of_an_ideal_solar_cell_0.5_μm_thick_by_direct_absorption_percent": 2.5}, "structure": {"cell": {"a": 16.995, "b": 9.477, "c": 9.63, "beta": 123.26}, "sites": [["Ag", "4e", 0, 0.0688, 0.25], ["Ag", "8f", 0.1488, 0.1105, 0.7663], ["La", "4e", 0, 0.4631, 0.25], ["P", "8f", 0.1003, 0.2504, 0.0679], ["S", "8f", 0.0402, 0.3131, 0.5756], ["S", "8f", 0.1256, 0.0516, 0.0173], ["S", "8f", 0.1391, 0.2494, 0.3094], ["S", "8f", 0.172, 0.3988, 0.0269]], "relaxed_in": "r²SCAN", "starting_structure": "a guess, made by putting other elements into another crystal's structure, and relaxing or resizing it with learned potentials"}, "ground_state": {"method": "r²SCAN", "program": "dft", "energy_above_hull_meV_per_atom": 12, "magnetic_order": "none"}, "notes_on_the_results": {"notes": ["Every transition is moved up by 0.75 eV, which makes the least direct gap 3.11 eV, as in HSE06. The band gap in HSE06 is 3.04 eV, and without phonons nothing is absorbed between the two.", "The transition across r²SCAN's least direct gap, at a point near k = (0.83, 0, −0.33), is weak: its Kane energy 2|p|²/m is 0.08 eV, as a mean over polarisations. The first transition at that point whose mean Kane energy is 1 eV or more lies 1.47 eV higher.", "Some polarisation reaches 1 per μm at 3.18 eV, and at 3.47 eV all of them do, a spread of 0.29 eV. The first polarisation lies along b and the last at 46° from a, 90° apart.", "Up to 10 eV, the mean ε₂, smoothed by 0.1 eV, has peaks of 7.3 at 6.4 eV and 6.3 at 9.3 eV.", "Sunlight (AM1.5G) offers 1.7 mA/cm² above the band gap of 3.04 eV, of which a film 500 nm thick on a mirror, with no reflection at its front, absorbs 1.0 by direct transitions. With only the radiative loss of a perfect absorber with that gap, a film's efficiency would be 2.5%."]}, "run_times": {"this_property": ["HSE06 single point with band energies (28 atoms, 16 k-points, bands at 7 k-points): 48 s on 32 vCPUs (AMD EPYC).", "r²SCAN single point with independent-particle optics (28 atoms, 3×3×3 k-mesh, 270 bands, k·p interpolation between the k-points): 3.2 min on 4 vCPUs (AMD EPYC).", "r²SCAN single point with independent-particle optics (28 atoms, 3×3×3 k-mesh, 1 k-point for the optics, 71 empty bands): 20 s on 16 vCPUs (AMD EPYC).", "Together these used 44 vCPU-minutes."]}}